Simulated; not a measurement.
{"title": "The resistivity that dilute In adds to NiAl", "method": "Plane-wave PAW DFT in our DFT code, at 570 eV with a Fermi–Dirac smearing of 0.1 eV. In a small cell of 64 sites, r²SCAN relaxed each defect from one or more shaken starts with no symmetry, and the lowest end was searched for lower electronic and magnetic states in each functional but LAK, which is run without spin, and only where r²SCAN finds no moment. A moment that gains under 0.01 eV is dropped. That form, and up to two within 0.2 eV of it, were then relaxed with their symmetry held in a large cell of 216 sites at the crystal's own lattice, which chose between them. The resistivity is that of a lone defect in the infinite metal, to all orders in the large cell's self-consistent potential (on 4×4×4 k-points), and is averaged over its equivalent sites and orientations. One at.% is one defect for each 100 of the crystal's atoms. PBEsol, RPBE and LAK take the same structure, scaled to their own volume of the crystal. It's the cold, dilute limit, with no phonons, clusters or Kondo effect, and with no spin–orbit coupling unless that is named.", "our tests": "In our r²SCAN tests on about ten symmetric defects in six good metals, a denser mesh or a smearing of 0.04 eV changed the resistivity by at most 2%, and a cell of half the size by at most 4% (or 5% for one very weak scatterer). On 28 impurities' places, about twice as many fresh starts of the same kinds found nothing lower by more than about 0.01 eV, but other kinds of start often did. The functionals' spread is no bound on the error. Where H, B, C, N, O, F, P, S, Cl or Ar stands for a host atom, it was also searched from farther off that site. That found a lower form or pair at about one site in five, as their records say. Other guests had that search only in a few roomy hosts. About 600 of the searched sites also had a wider search in VASP, which led to a still lower form or pair at about 4% of them, so some of the rest probably have one too.", "lab check": "This method passed its lab check on elemental metals. The main method differed from the measured residual resistivities of 67 solutes and vacancies, in 12 elemental metals, by 30% on average, where our limit for passing is 35%. The 6 vacancies were off by a factor of 1.6 on average (5 too high), and the 12 solutes in cobalt by a factor of 1.6 on average (11 too low). The worst was a magnetic solute, too low by a factor of 4.9 in r²SCAN, but within a quarter in three other functionals. The main method differed from 6 less certain values, among them Ru's only two, by a factor of 2.3 on average. We found no measurement for Rh, Ir or a compound.", "host": {"formula": "NiAl", "structure": "CsCl type", "space group": "Pm-3m (221)", "a, b and c in r²SCAN, Å": [2.864, 2.864, 2.864]}, "defects": [{"defect": "In on the Ni site", "the added resistivity in the dilute limit, in µΩ·cm per at.%, as a mean over directions": {"r²SCAN": 2.09, "PBEsol": 1.96, "RPBE": 1.96, "LAK": 2.33}, "the methods' range, as % of their mean": 18, "that resistivity from the small cell, in r²SCAN": {"relaxed": 1.51, "with the host's atoms left on their sites": 3.03}, "the relaxed defect, in r²SCAN": {"nearest atoms' distances from it, Å (and those of their sites in the perfect crystal)": ["8 Al at 2.66 (2.48)", "6 Ni at 2.84 (2.86)"], "largest move of a host atom, Å": 0.18, "swelling of the crystal at a fixed number of sites, Å³, from the stress": 14.1, "Bader charge, e": -0.99, "host atoms' median Bader charges, e": {"Ni": -1.94, "Al": 1.94}}, "search": {"starts": 1}, "doubts": ["Some of these results are doubtful; see the notes after them."], "notes_on_the_results": {"doubts": ["The small cell's value is 28% lower, so the large one's may not have converged."]}}, {"defect": "In on the Al site", "the added resistivity in the dilute limit, in µΩ·cm per at.%, as a mean over directions": {"r²SCAN": 0.404, "PBEsol": 0.406, "RPBE": 0.379, "LAK": 0.39}, "the methods' range, as % of their mean": 7, "that resistivity from the small cell, in r²SCAN": {"relaxed": 0.362, "with the host's atoms left on their sites": 0.079}, "the relaxed defect, in r²SCAN": {"nearest atoms' distances from it, Å (and those of their sites in the perfect crystal)": ["8 Ni at 2.58 (2.48)", "6 Al at 2.89 (2.86)"], "largest move of a host atom, Å": 0.1, "swelling of the crystal at a fixed number of sites, Å³, from the stress": 7.5, "Bader charge, e": 0.19, "host atoms' median Bader charges, e": {"Ni": -1.94, "Al": 1.94}}, "search": {"starts": 1}}], "where it sits": {"about": "Each place's energy over the lowest one's, in eV, with any host atom that it replaces returned to the crystal. Vibrations are left out, and this doesn't say how much dissolves. The energies depend on the host's chemical potentials, and are given at the two outer bounds, where one of its own point defects costs nothing. A compound that forms a second phase first can stop an eV or more short of either. A functional is left out if those defects lack it, or if in it they would form by themselves. A place that is lowest at both bounds is lowest at any composition, and otherwise these don't settle it.", "at the bound that is rich in Ni": {"on the Ni site": {"r²SCAN": 2.83, "PBEsol": 2.7, "RPBE": 2.52}, "on the Al site": {"r²SCAN": 0.0, "PBEsol": 0.0, "RPBE": 0.0}}, "at the bound that is rich in Al": {"on the Ni site": {"r²SCAN": 0.78, "PBEsol": 0.71, "RPBE": 0.71}, "on the Al site": {"r²SCAN": 0.0, "PBEsol": 0.0, "RPBE": 0.0}}, "halfway between those": {"on the Ni site": {"r²SCAN": 1.81, "PBEsol": 1.7, "RPBE": 1.62}, "on the Al site": {"r²SCAN": 0.0, "PBEsol": 0.0, "RPBE": 0.0}}}, "series": ["The resistivity of In in place of an atom in conductors for wiring", "The resistivity of foreign atoms on the Ni site of NiAl", "The resistivity of foreign atoms on the Al site of NiAl"], "structures, in r²SCAN": {"crystal": {"primitive vectors, Å": [[2.864, 0.0, 0.0], [0.0, 2.864, 0.0], [0.0, 0.0, 2.864]], "atoms, Å": ["Ni 0 0 0", "Al 1.432 1.432 1.432"], "supercell, in primitive vectors": [[3, 3, 3], [-3, 3, -3], [-3, -3, 3]]}, "In on the Ni site": {"place in the crystal, Å": [0.0, 0.0, 0.0], "nearest atoms, from there": ["In 0 0 0", "Al 1.536 -1.536 -1.536", "Al -1.536 1.536 1.536", "Al 1.536 1.536 1.536", "Al 1.536 1.536 -1.536", "Al 1.536 -1.536 1.536", "Al -1.536 -1.536 -1.536", "Al -1.536 -1.536 1.536", "Al -1.536 1.536 -1.536", "Ni 2.84 0 0", "Ni -2.84 0 0", "Ni 0 0 2.84", "Ni 0 0 -2.84", "Ni 0 2.84 0", "Ni 0 -2.84 0", "Ni 0 2.88 -2.88", "Ni 0 -2.88 2.88", "Ni 0 -2.88 -2.88", "Ni 2.88 2.88 0", "Ni 2.88 -2.88 0", "Ni 2.88 0 2.88", "Ni 2.88 0 -2.88", "Ni -2.88 0 2.88", "Ni -2.88 2.88 0", "Ni 0 2.88 2.88", "Ni -2.88 -2.88 0", "Ni -2.88 0 -2.88"]}, "In on the Al site": {"place in the crystal, Å": [1.432, 1.432, 1.432], "nearest atoms, from there": ["In 0 0 0", "Ni 1.49 -1.49 -1.49", "Ni 1.49 1.49 -1.49", "Ni 1.49 -1.49 1.49", "Ni -1.49 -1.49 -1.49", "Ni -1.49 -1.49 1.49", "Ni -1.49 1.49 -1.49", "Ni -1.49 1.49 1.49", "Ni 1.49 1.49 1.49", "Al 2.89 0 0", "Al -2.89 0 0", "Al 0 0 2.89", "Al 0 0 -2.89", "Al 0 2.89 0", "Al 0 -2.89 0", "Al 0 2.874 -2.874", "Al 0 -2.874 2.874", "Al 0 -2.874 -2.874", "Al 2.874 2.874 0", "Al 2.874 -2.874 0", "Al 2.874 0 2.874", "Al 2.874 0 -2.874", "Al -2.874 0 2.874", "Al -2.874 2.874 0", "Al 0 2.874 2.874", "Al -2.874 -2.874 0", "Al -2.874 0 -2.874"]}}, "run_times": ["r²SCAN relaxation of the perfect crystal in our DFT code (2 atoms): 6 s on 8 vCPUs (AMD EPYC).", "r²SCAN relaxations from several starts, without symmetry, in our DFT code, 2 runs (64 atoms): 1,007 to 1,008 s each on 16 vCPUs (Intel Xeon).", "r²SCAN search for lower electronic states in our DFT code, 2 runs (64 atoms): 282 to 610 s each on 16 vCPUs (Intel Xeon).", "PBEsol stresses of the perfect crystal, for its volume, in our DFT code (2 atoms): 8 s on 8 vCPUs (AMD EPYC).", "PBEsol search for lower electronic states in our DFT code, 2 runs (64 atoms): 103 to 212 s each on 16 vCPUs (AMD EPYC, AMD EPYC 9755).", "RPBE stresses of the perfect crystal, for its volume, in our DFT code (2 atoms): 9 s on 8 vCPUs (AMD EPYC).", "RPBE search for lower electronic states in our DFT code, 2 runs (64 atoms): 65 to 118 s each on 16 vCPUs (AMD EPYC, Intel Xeon).", "r²SCAN relaxation in our DFT code, 2 runs (216 atoms): 93 to 133 s each on 16 vCPUs (AMD EPYC 9755, Intel Xeon 6975P-C).", "r²SCAN residual resistivity in our DFT code, 6 runs (64 to 216 atoms): 23 to 239 s each on 16 vCPUs (AMD EPYC, Intel Xeon, Intel Xeon 6975P-C).", "PBEsol residual resistivity in our DFT code, 2 runs (216 atoms): 383 to 641 s each on 16 vCPUs (AMD EPYC 9755, Intel Xeon).", "RPBE residual resistivity in our DFT code, 2 runs (216 atoms): 160 to 265 s each on 16 vCPUs (AMD EPYC, Intel Xeon 6975P-C).", "LAK stresses of the perfect crystal, for its volume, in our DFT code (2 atoms): 10 s on 8 vCPUs (AMD EPYC).", "LAK residual resistivity in our DFT code, 2 runs (216 atoms): 223 to 1,005 s each on 16 vCPUs (AMD EPYC, Intel Xeon).", "r²SCAN single point on the perfect supercell in our DFT code, 2 runs (64 to 216 atoms): 8 to 26 s each on 16 vCPUs (AMD EPYC).", "PBEsol single point on the perfect supercell in our DFT code (216 atoms): 20 s on 16 vCPUs (AMD EPYC).", "RPBE single point on the perfect supercell in our DFT code (216 atoms): 25 s on 16 vCPUs (AMD EPYC).", "r²SCAN stresses of the perfect crystal, for its volume, in our DFT code (2 atoms): 9 s on 8 vCPUs (AMD EPYC)."]}